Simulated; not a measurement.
{"formula": "LuAc2SbO7", "space_group": "Imma", "property": "Mössbauer parameters", "of": {"nucleus": "121Sb"}, "method": {"name": "r²SCAN", "program": "dft", "known_error": "In our tests its isomer shifts missed 16 measured ones by 0.5 mm/s on average, and its quadrupole couplings missed 83 measured ones of various elements, three of them Sb's, by 10% in the median."}, "notes": ["The parameters are for atoms at rest. Velocities are for the γ ray of 37.13 keV. The coupling is eQVzz, for the ground level's tabulated quadrupole moment Q of −543 mb (Stone, IAEA, INDC(NDS)-0833, 2021).", "The isomer shift is against InSb, from the density at the nucleus by a straight line that is fitted to the measured shifts of 16 sites. In our tests that line put InSb itself at +0.47 mm/s, and not at zero. How well it ranks similar crystals hasn't been tested.", "Spin–orbit coupling is left out, which can move the gradients at and beside Lu and Sb. In our tests it moved some heavy elements' by next to nothing, and Bi's in Bi₂Se₃ by over half.", "The remaining notes are on the crystal's structure and ground state.", "The gap in r²SCAN is typically 20 to 30% too narrow, by our tests.", "With spin–orbit coupling a gap in r²SCAN is usually too narrow, so it needn't be nearer the real one than the gap without."], "values": {"sites": {"Sb": {"isomer_shift_mm_per_s": 7.62, "quadrupole_coupling_mm_per_s": -5.51, "Vzz_1e21_V_per_m2": 12.6, "asymmetry": 0.21, "Vzz_axis": "at 86° to its shortest bond (to O)"}}}, "structure": {"cell": {"a": 7.771, "b": 7.819, "c": 11.013}, "sites": [["Lu", "4c", 0.25, 0.25, 0.25], ["Ac", "4a", 0, 0, 0], ["Ac", "4d", 0.25, 0.25, 0.75], ["Sb", "4b", 0, 0, 0.5], ["O", "4e", 0, 0.25, 0.1542], ["O", "4e", 0, 0.25, 0.5605], ["O", "4e", 0, 0.25, 0.8723], ["O", "16j", 0.1868, 0.0338, 0.378]], "relaxed_in": "r²SCAN", "starting_structure": "a guess, made by putting other elements into another crystal's structure, and relaxing or resizing it with learned potentials"}, "ground_state": {"method": "r²SCAN", "program": "dft", "energy_above_hull_meV_per_atom": 0, "magnetic_order": "none"}, "notes_on_the_results": {"notes": ["By Löwdin's projections, Sb's valence shell holds 1.00 s and 1.75 p electrons, of which the p orbital along the axis of Vzz holds 0.58 electrons, and the two across it 0.59 each on average. These counts move charge from anions to cations, so they compare only between sites with like neighbours, and to about 0.03 electron. In our tests an imbalance of under 0.2 electron followed the gradient poorly. In a few test crystals an s electron was worth about −19 mm/s of shift, and a p electron +1."]}, "run_times": {"this_property": ["r²SCAN single point with electric field gradients (22 atoms, 5×5×5 k-mesh): 75 s on 4 vCPUs (Intel Xeon).", "r²SCAN single point (22 atoms, 5×5×5 k-mesh): 97 s on 4 vCPUs (Intel Xeon).", "Together these used 11 vCPU-minutes."]}}